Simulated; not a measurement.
{"formula": "Ni14GaSi", "space_group": "P4/mmm", "property": "electric field gradients and quadrupole couplings", "method": {"name": "r²SCAN", "program": "our DFT code", "known_error": "In our tests on 74 crystals, none a known magnet or with a U, 83 quadrupole couplings lay typically 10% from the measured ones, but small ones can be far off, and in four salts with nearly degenerate d orbitals Fe's Mössbauer splittings were mostly 1.6 to 3 times too large."}, "notes": ["The gradients are for atoms at rest. Vzz is the tensor's principal value of largest size. A coupling is the size of eQVzz/h, for the isotope's tabulated quadrupole moment Q (Stone, IAEA, INDC(NDS)-0833, 2021). A site's number counts its element's sites in the structure's order.", "The gradients are those of the magnetic state, whose order, uneven filling of the orbitals or slight distortion can give a site a gradient or an asymmetry that the structure's symmetry forbids. Where it makes a site's atoms differ, the largest is given. An NQR line leaves out the hyperfine field of that order, which would split it.", "The remaining notes are on the crystal's structure and ground state.", "r²SCAN can give a metal moments that are too large, or that the real one lacks, and can choose the wrong order."], "caution": "Some of these results are doubtful; see the notes after them.", "structure": {"cell": {"a": 4.954, "c": 6.949}, "sites": [["Ni", "1a", 0, 0, 0], ["Ni", "1c", 0.5, 0.5, 0], ["Ni", "2e", 0, 0.5, 0.5], ["Ni", "2f", 0, 0.5, 0], ["Ni", "8r", 0.2528, 0.2528, 0.2483], ["Ga", "1b", 0, 0, 0.5], ["Si", "1d", 0.5, 0.5, 0.5]], "relaxed_in": "r²SCAN", "starting_structure": "a calculated one from the Alexandria database"}, "values": {"sites": {"Ni1": {"Vzz_1e21_V_per_m2": 1.05, "asymmetry": 0.0, "isotope": "61Ni", "quadrupole_coupling_size_MHz": 4.12, "highest_NQR_line_MHz": 2.06}, "Ni2": {"Vzz_1e21_V_per_m2": 1.83, "asymmetry": 0.0, "isotope": "61Ni", "quadrupole_coupling_size_MHz": 7.16, "highest_NQR_line_MHz": 3.58}, "Ni3": {"Vzz_1e21_V_per_m2": -2.12, "asymmetry": 0.28, "isotope": "61Ni", "quadrupole_coupling_size_MHz": 8.29, "highest_NQR_line_MHz": 4.2}, "Ni4": {"Vzz_1e21_V_per_m2": 1.07, "asymmetry": 0.25, "isotope": "61Ni", "quadrupole_coupling_size_MHz": 4.18, "highest_NQR_line_MHz": 2.11}, "Ni5": {"Vzz_1e21_V_per_m2": 0.6, "asymmetry": 0.41, "isotope": "61Ni", "quadrupole_coupling_size_MHz": 2.35, "highest_NQR_line_MHz": 1.21}, "Ga": {"Vzz_1e21_V_per_m2": -0.29, "asymmetry": 0.0, "Vzz_axis": "along c", "isotope": "69Ga", "quadrupole_coupling_size_MHz": 1.2, "highest_NQR_line_MHz": 0.601}, "Si": {"Vzz_1e21_V_per_m2": -0.26, "asymmetry": 0.0}}}, "ground_state": {"method": "r²SCAN", "program": "our DFT code", "energy_above_hull_meV_per_atom": 31, "magnetic_order": "ferromagnetic"}, "notes_on_the_results": {"notes": ["At Ga, a coarser mesh of k-points changes the gradient by 12%.", "By Löwdin's projections, Ga's p orbital along the axis of Vzz holds 0.96 electrons, and the two across it 0.90 each on average. These counts move charge from anions to cations, so they compare only between sites with like neighbours, and to about 0.03 electron. In our tests an imbalance of under 0.2 electron followed the gradient poorly.", "The gradient at Ni1, Ni2, Ni3, Ni4 and Ni5 is less sure than the known error says. In our repeats of gradients over 0.3 × 10²¹ V/m² that passed our other checks, our DFT code's and VASP's sizes differed by over a quarter at 17 of 48 sites of Ni and 12 of 44 of Ir, against 4% of all others.", "At Ni1, Ni2, Ni3, Ni4, Ni5 and Si, a coarser mesh of k-points may change the gradient by up to a quarter, or by 0.04 × 10²¹ V/m² where it is small."]}, "run_times": {"this_property": ["Our DFT code, r²SCAN single point with electric field gradients, 2 runs (16 atoms, spin-polarised): 90 s (490 k-points) and 2.5 min (1,134 k-points) on 16 vCPUs (AMD EPYC).", "Our DFT code, r²SCAN single point (16 atoms, 1,280 k-points, spin-polarised): 2.5 min on 16 vCPUs (AMD EPYC).", "Together these used 1.7 vCPU-hours."]}}